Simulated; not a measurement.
{"material": "amorphous As₄₀Sb₁₅Te₄₅", "family": "chalcogenide glasses", "design": {"Ge": 0, "As": 40, "Sb": 15, "Si": 0, "Ga": 0, "chalcogens": {"Te": 100}}, "nominal_atomic_percent": {"As": 40, "Sb": 15, "Te": 45.0}, "method": "One small cell of this glass, which a learned potential quenched from the melt. r²SCAN-D3 in the DFT code relaxed the atoms without spin, in a cell whose volume the potential had set, and HSE06 was run on the result. A gap lies between a cell's highest filled and lowest empty levels at Γ. The gap without tail states leaves about four orbitals per hundred atoms out of each band. The formation energy is from the elements' crystals, with no correction. The quench is many orders of magnitude faster than any real melt's, and the glass has no hydrogen or pores, so a deposited film may be denser or lighter. This composition may crystallise or unmix when it is really melted. In tests r²SCAN-D3 lowered the potential's resting cells by 20 to 75 meV/atom, so the potential's structures are approximate. No glass with Sb and without Ge was compared with measurements. In such selenides this potential has given Sb four Se at 2.72 Å, where measured Ge–Ga–Sb–Se glasses have three at 2.58 Å, so this network may be its artefact.", "check_against_measurements": "None of these values has been checked against measurements.", "atoms_in_the_cell": {"As": 32, "Sb": 12, "Te": 36}, "shows_crystalline_order": false, "formation_energy_ev_per_atom": 0.075, "r2scan_gap_ev": 0.537, "r2scan_gap_without_tail_states_ev": 1.047, "hse06_gap_ev": 0.771, "hse06_gap_without_tail_states_ev": 1.338, "relaxation": {"converged": true, "steps": 24, "energy_change_ev": -2.958, "largest_force_left_ev_per_angstrom": 0.042}, "structure_from_the_learned_potential": {"cubic_cell_side_angstrom": 13.637, "positions_angstrom": {"As": [[7.218, 0.324, 10.121], [12.64, 0.789, 1.405], [1.652, 2.998, 5.362], [6.597, 11.615, 5.463], [5.159, 9.706, 4.735], [3.111, 1.521, 3.989], [9.043, 1.46, 11.353], [2.289, 3.353, 11.707], [5.364, 2.324, 4.618], [9.464, 6.772, 3.71], [5.298, 10.224, 1.088], [10.172, 5.209, 11.552], [1.339, 11.198, 11.554], [3.772, 11.845, 11.887], [1.578, 0.993, 12.107], [3.163, 8.968, 0.418], [8.717, 12.706, 8.495], [11.956, 10.606, 10.76], [12.401, 12.099, 8.825], [4.113, 11.223, 3.01], [3.15, 0.115, 10.395], [11.011, 12.25, 12.36], [11.315, 12.103, 5.323], [11.66, 10.396, 7.119], [13.377, 1.655, 4.329], [4.548, 12.699, 6.386], [5.823, 5.885, 3.134], [11.548, 5.755, 4.617], [13.214, 7.325, 9.422], [5.608, 1.244, 6.913], [5.097, 11.615, 8.555], [7.266, 10.803, 7.737]], "Sb": [[9.27, 10.066, 13.104], [6.717, 8.607, 2.774], [9.017, 6.573, 9.526], [9.697, 6.182, 0.447], [3.955, 9.15, 8.345], [9.759, 2.898, 3.435], [10.884, 10.151, 3.48], [1.999, 5.549, 2.589], [0.788, 3.594, 9.408], [5.11, 5.155, 8.176], [5.627, 1.17, 0.367], [7.692, 3.768, 11.62]], "Te": [[8.16, 0.657, 6.462], [3.793, 6.413, 0.557], [1.967, 9.732, 2.62], [10.126, 0.452, 2.004], [9.239, 8.795, 5.351], [3.182, 13.183, 0.47], [1.4, 8.624, 11.805], [10.434, 2.296, 9.29], [11.456, 8.47, 0.309], [4.96, 5.922, 10.885], [7.775, 4.02, 8.427], [0.19, 12.761, 4.911], [11.362, 2.329, 5.818], [1.676, 6.097, 8.27], [3.756, 6.154, 4.701], [8.431, 11.106, 2.264], [7.442, 7.676, 13.24], [4.622, 2.357, 10.927], [11.922, 4.406, 2.257], [6.481, 0.486, 3.052], [5.139, 8.728, 10.881], [2.98, 2.976, 1.791], [12.743, 1.104, 10.697], [7.713, 5.192, 4.904], [0.382, 9.396, 6.473], [2.179, 1.785, 7.614], [9.565, 9.63, 10.149], [1.359, 11.5, 8.894], [12.294, 2.67, 13.188], [7.673, 3.746, 0.839], [12.921, 5.662, 11.491], [6.935, 12.608, 12.377], [11.257, 6.293, 7.88], [13.207, 7.767, 4.215], [12.851, 11.915, 0.534], [6.139, 7.632, 7.24]]}}, "structure_relaxed_by_dft": {"cubic_cell_side_angstrom": 13.637, "positions_angstrom": {"As": [[7.072, 0.372, 10.294], [12.761, 0.838, 1.322], [1.764, 3.007, 5.244], [6.796, 11.665, 5.583], [5.415, 9.731, 4.865], [3.198, 1.377, 4.05], [8.806, 1.625, 11.54], [2.195, 3.25, 12.048], [5.551, 2.074, 4.394], [9.486, 6.903, 4.2], [4.972, 10.409, 1.192], [9.983, 5.017, 11.802], [1.315, 11.527, 10.994], [3.829, 11.939, 11.388], [1.531, 0.871, 12.046], [3.182, 8.73, 0.727], [8.611, 12.863, 8.654], [12.064, 10.932, 10.484], [12.3, 12.63, 8.621], [3.972, 11.109, 3.394], [3.138, 0.394, 10.228], [10.972, 12.272, 12.233], [11.516, 12.248, 4.833], [11.604, 10.862, 6.876], [13.5, 1.75, 4.172], [4.68, 12.79, 6.253], [6.493, 5.633, 2.932], [11.48, 5.671, 4.942], [13.109, 7.293, 9.269], [5.571, 1.386, 6.823], [4.832, 11.56, 8.406], [7.191, 10.938, 7.95]], "Sb": [[9.484, 10.067, 12.822], [6.914, 8.774, 2.123], [9.074, 6.584, 9.745], [9.525, 6.321, 0.489], [3.939, 9.356, 7.123], [9.744, 2.64, 3.589], [11.08, 9.866, 3.504], [2.411, 5.285, 2.675], [0.702, 3.748, 9.662], [4.794, 5.425, 8.282], [5.51, 0.937, 0.412], [7.485, 4.003, 11.84]], "Te": [[8.201, 0.979, 6.736], [4.319, 6.254, 0.832], [2.156, 9.181, 3.102], [10.223, 0.51, 1.833], [9.558, 9.013, 5.807], [3.048, 12.9, 0.184], [1.309, 8.899, 11.286], [10.29, 2.225, 9.491], [11.521, 8.372, 0.093], [4.284, 5.917, 11.042], [7.462, 4.305, 8.825], [0.414, 12.775, 4.459], [11.598, 2.056, 5.885], [1.391, 5.994, 7.934], [4.46, 5.231, 4.596], [8.728, 10.944, 2.113], [7.192, 7.721, 13.123], [4.613, 2.43, 11.113], [11.652, 4.4, 2.4], [6.39, 13.525, 2.979], [4.103, 8.676, 11.067], [2.837, 2.583, 1.735], [12.596, 1.176, 10.69], [7.907, 5.136, 5.239], [0.22, 9.493, 6.745], [2.266, 2.017, 7.582], [9.865, 9.631, 9.851], [1.213, 11.963, 8.36], [12.485, 2.846, 13.225], [7.298, 3.588, 1.446], [13.304, 5.84, 11.487], [6.868, 12.457, 12.423], [11.229, 5.746, 8.089], [13.24, 7.506, 4.566], [12.904, 12.022, 0.316], [6.184, 7.831, 7.826]]}}, "run_times": ["a learned potential's quench at 0.5 K/ps in LAMMPS, 4 melts to a run, 4 runs (400 atoms): 4,221 to 4,522 s each on 4 vCPUs (Intel Xeon).", "a learned potential's quench of 6 small cells in LAMMPS (80 atoms): 293 s on 4 vCPUs (AMD EPYC).", "r²SCAN-D3 relaxation, 6 runs (80 atoms): 220 to 438 s each on 16 vCPUs (AMD EPYC, Intel Xeon).", "r²SCAN-D3 single point, 6 runs (80 atoms): 10 to 31 s each on 16 vCPUs (AMD EPYC, Intel Xeon).", "HSE06 single point, 6 runs (80 atoms): 31 to 46 s each on 16 vCPUs (AMD EPYC, Intel Xeon)."]}